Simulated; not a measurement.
{"formula": "LaGeSi", "space_group": "Immm", "property": "plasma frequency and Fermi velocity", "method": {"name": "r²SCAN", "program": "The DFT code and BoltzTraP2 26.3.1", "known_error": "In our tests on 28 metals, its plasma frequencies missed the measured ones by 13% in the median and were mostly too high, most of all in the magnets Fe and FeSn, at 1.7 and 2.6 times the measured."}, "notes": ["BoltzTraP2 interpolated the bands from 1840 irreducible k-points. The sums over the Fermi surface are at 300 K, without spin–orbit coupling. The plasma frequency is Drude's, unscreened. All electrons are taken to have one mean free path λ, which isn't calculated. Correlations that make electrons heavier are left out."], "caution": "The crystal's structure or ground state is in some doubt; see the notes after the results.", "structure": {"cell": {"a": 4.019, "b": 7.911, "c": 8.726}, "sites": [["La", "4i", 0, 0, 0.2503], ["Ge", "4g", 0, 0.3216, 0], ["Si", "4h", 0, 0.3507, 0.5]], "relaxed_in": "r²SCAN", "starting_structure": "a calculated one from the Alexandria database"}, "values": {"plasma_frequency_eV": 4.74, "rms_fermi_velocity_1e5_m_per_s": 6.51, "resistivity_times_mean_free_path_1e-16_ohm_m2": 15.4, "lowest_plasma_frequency_eV": 3.21, "highest_plasma_frequency_eV": 6.03, "resistivity_times_mean_free_path_along_best_axis_1e-16_ohm_m2": 10.5, "resistivity_times_mean_free_path_along_worst_axis_1e-16_ohm_m2": 27.7}, "ground_state": {"method": "r²SCAN", "program": "dft", "energy_above_hull_meV_per_atom": 53, "magnetic_order": "none"}, "notes_on_the_results": {"notes": ["The plasma frequency is 6.03 eV along b, 4.57 along a and 3.21 along c, with a root mean square of 4.74. On their own k-mesh, these sums have 0.47 states per eV and atom at the Fermi level.", "The resistivity times λ is 10.5 × 10⁻¹⁶ Ω m² along b, 15.9 along a and 27.7 along c, with a harmonic mean of 15.4.", "The remaining notes are on the crystal's structure and ground state.", "Another structure of this formula, one from OQMD in space group Imma, lies 36 meV per atom below the crystal."]}, "run_times": {"this_property": ["r²SCAN single point with band energies (6 atoms, 375 k-points, bands at 106 k-points): 25 s on 4 vCPUs (Intel Xeon).", "r²SCAN single point with band energies, 6 runs (6 atoms, 375 k-points): from 7 s (bands at 265 k-points) to 23 s (bands at 1,840 k-points) on 16 vCPUs (Intel Xeon), summing to 80 s.", "BoltzTraP2, band interpolation and Boltzmann transport, 4 runs (6 atoms, 4 bands): from 6 s (265 irreducible k-points) to 18 s (1,840 irreducible k-points) on 4 vCPUs (Intel Xeon), summing to 39 s.", "Together these used 26 vCPU-minutes."]}}